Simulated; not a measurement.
{"formula": "MgRh2Pt", "space_group": "Imma", "property": "band gap", "method": {"name": "HSE06, without phonons or spin–orbit coupling", "program": "dft", "known_error": "In our tests HSE06 closed several narrow gaps, of up to 0.3 eV, and an optical one of 0.75 eV. A zero can also be false where the real crystal has a lower symmetry."}, "values": {"band_gap_eV": 0.0, "band_gap_with_spin_orbit_eV": null}, "structure": {"cell": {"a": 5.546, "b": 7.589, "c": 5.497}, "sites": [["Mg", "4c", 0.25, 0.25, 0.25], ["Rh", "4a", 0, 0, 0], ["Rh", "4d", 0.25, 0.25, 0.75], ["Pt", "4b", 0, 0, 0.5]], "relaxed_in": "r²SCAN", "starting_structure": "a calculated one from the Alexandria database"}, "ground_state": {"method": "r²SCAN", "program": "dft", "energy_above_hull_meV_per_atom": 59, "band_gap_eV": 0.0, "band_gap_with_spin_orbit_eV": 0.0, "magnetic_order": "none"}, "notes_on_the_results": {"notes": ["HSE06 with spin–orbit coupling wasn't run, since so plain a metal would have no gap with it either."]}, "run_times": {"this_property": ["HSE06 single point with band energies (8 atoms, 5×5×5 k-mesh, bands at 7 k-points): 31 s on 16 vCPUs (Intel Xeon)."]}}